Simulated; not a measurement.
{"material": "amorphous B₀.₈Mg₀.₂O₁.₄ on 4H-SiC", "family": "amorphous insulators on GaN and silicon carbide", "design": {"channel": "4H-SiC", "host": "B", "guest": "Mg", "share": 0.2, "nitrogen": 0}, "what": "one periodic stack of amorphous B₀.₈Mg₀.₂O₁.₄ and 4H-SiC(0001), with two interfaces", "formula": "Mg10B40C120H24O82Si120", "method": "Quenched from the melt with the learned potential PET-MAD, and partly relaxed in r²SCAN with the channel's inner planes held. The barriers use this stack's line-up, HSE06 edges for the channel, and dielectric-dependent PBE0 edges for the vibrating glass. The channel is two mirrored halves, whose backs are capped with hydrogen and face each other across a gap.", "check_against_measurements": {"summary": "Barriers for holes were compared with 18 photoemission values from three groups, mostly of simple oxides on GaN. A change of insulator within one group's values was 0.63 eV off, against 1.03 eV for predicting no change, but among the metal oxides alone it was hardly better than predicting no change. Barriers for electrons failed the same check (1.6 eV off, no better than no change), and oxynitrides, the interface's own dipole and the other properties are unchecked.", "properties": {"barrier for holes": {"bar": "missed, with an error in a change of 0.63 eV, where 0.5 was allowed and predicting no change gives 1.03", "least_change_taken_as_resolved": "0.65 eV"}}, "failed": {"barrier for electrons": "an error in a change of 1.63 eV, against a bar of 0.50 and 1.60 for predicting no change"}}, "caveats": ["The hybrid's gaps of these glasses can miss those of real films by about 2 eV either way. Silica's is 9.9 eV against a measured 8.9 (Afanas'ev and Stesmans, 2000), and MgO's barriers on GaN are 2.3 eV for holes and 0.1 for electrons, against a measured 1.2 and 2.8 (Supardan and colleagues, 2019)."], "caution": "Some of these results are doubtful; see the notes after them.", "quench_ps": 14.1, "barriers_ev": {"electrons": 2.104, "holes": 3.701}, "r2scan_gap_at_one_k_point_ev": 2.576, "largest_force_left_ev_angstrom": 0.329, "structure_from_learned_potential": {"lattice_angstrom": [[9.228, 5.328, 0.0], [-9.228, 5.328, 0.0], [0.0, 0.0, 46.495]], "sites_fractional": [["Si", 0.0001, 0.5, 0.5889], ["Si", 0.17, 0.8383, 0.5921], ["Si", 0.9964, 0.9957, 0.5888], ["Si", 0.1627, 0.339, 0.5896], ["Si", 0.3317, 0.6694, 0.5903], ["Si", 0.3324, 0.1722, 0.5916], ["Si", 0.495, 0.5026, 0.5913], ["Si", 0.665, 0.8392, 0.5879], ["Si", 0.5013, 0.0094, 0.5886], ["Si", 0.6644, 0.3332, 0.5878], ["Si", 0.8336, 0.6721, 0.5886], ["Si", 0.8296, 0.1624, 0.5879], ["C", 0.1654, 0.6702, 0.5767], ["C", 0.3319, 0.0042, 0.5768], ["C", 0.1629, 0.1688, 0.5777], ["C", 0.3306, 0.5017, 0.5757], ["C", 0.4985, 0.8389, 0.576], ["C", 0.4987, 0.3375, 0.5762], ["C", 0.6637, 0.6695, 0.5767], ["C", 0.8331, 0.9993, 0.5746], ["C", 0.668, 0.1693, 0.5742], ["C", 0.8327, 0.5029, 0.577], ["C", 0.0033, 0.8343, 0.5756], ["C", 0.9953, 0.3317, 0.5754], ["Si", 0.1667, 0.6679, 0.5359], ["Si", 0.3325, 0.0004, 0.5359], ["Si", 0.1663, 0.1673, 0.5361], ["Si", 0.3329, 0.5, 0.5356], ["Si", 0.4994, 0.8342, 0.5354], ["Si", 0.4991, 0.334, 0.5357], ["Si", 0.6655, 0.6668, 0.5356], ["Si", 0.8334, 0.9997, 0.5346], ["Si", 0.6668, 0.1669, 0.5345], ["Si", 0.8334, 0.5007, 0.5355], ["Si", 0.0014, 0.8335, 0.5353], ["Si", 0.9994, 0.3329, 0.535], ["C", 0.1667, 0.5, 0.5218], ["C", 0.3333, 0.8333, 0.5218], ["C", 0.1667, 1.0, 0.5218], ["C", 0.3333, 0.3333, 0.5218], ["C", 0.5, 0.6667, 0.5218], ["C", 0.5, 0.1667, 0.5218], ["C", 0.6667, 0.5, 0.5218], ["C", 0.8333, 0.8333, 0.5218], ["C", 0.6667, 1.0, 0.5218], ["C", 0.8333, 0.3333, 0.5218], ["C", 0.0, 0.6667, 0.5218], ["C", 0.0, 0.1667, 0.5218], ["Si", 0.1667, 0.5, 0.4811], ["Si", 0.3333, 0.8333, 0.4811], ["Si", 0.1667, 1.0, 0.4811], ["Si", 0.3333, 0.3333, 0.4811], ["Si", 0.5, 0.6667, 0.4811], ["Si", 0.5, 0.1667, 0.4811], ["Si", 0.6667, 0.5, 0.4811], ["Si", 0.8333, 0.8333, 0.4811], ["Si", 0.6667, 1.0, 0.4811], ["Si", 0.8333, 0.3333, 0.4811], ["Si", 0.0, 0.6667, 0.4811], ["Si", 0.0, 0.1667, 0.4811], ["C", 0.1667, 0.6667, 0.4675], ["C", 0.3333, 0.0, 0.4675], ["C", 0.1667, 0.1667, 0.4675], ["C", 0.3333, 0.5, 0.4675], ["C", 0.5, 0.8333, 0.4675], ["C", 0.5, 0.3333, 0.4675], ["C", 0.6667, 0.6667, 0.4675], ["C", 0.8333, 0.0, 0.4675], ["C", 0.6667, 0.1667, 0.4675], ["C", 0.8333, 0.5, 0.4675], ["C", 0.0, 0.8333, 0.4675], ["C", 0.0, 0.3333, 0.4675], ["Si", 0.1667, 0.6667, 0.4269], ["Si", 0.3333, 0.0, 0.4269], ["Si", 0.1667, 0.1667, 0.4269], ["Si", 0.3333, 0.5, 0.4269], ["Si", 0.5, 0.8333, 0.4269], ["Si", 0.5, 0.3333, 0.4269], ["Si", 0.6667, 0.6667, 0.4269], ["Si", 0.8333, 0.0, 0.4269], ["Si", 0.6667, 0.1667, 0.4269], ["Si", 0.8333, 0.5, 0.4269], ["Si", 0.0, 0.8333, 0.4269], ["Si", 0.0, 0.3333, 0.4269], ["C", 1.0, 0.5, 0.4135], ["C", 0.1667, 0.8333, 0.4135], ["C", 0.0, 0.0, 0.4135], ["C", 0.1667, 0.3333, 0.4135], ["C", 0.3333, 0.6667, 0.4135], ["C", 0.3333, 0.1667, 0.4135], ["C", 0.5, 0.5, 0.4135], ["C", 0.6667, 0.8333, 0.4135], ["C", 0.5, 1.0, 0.4135], ["C", 0.6667, 0.3333, 0.4135], ["C", 0.8333, 0.6667, 0.4135], ["C", 0.8333, 0.1667, 0.4135], ["Si", 1.0, 0.5, 0.3728], ["Si", 0.1667, 0.8333, 0.3728], ["Si", 0.0, 0.0, 0.3728], ["Si", 0.1667, 0.3333, 0.3728], ["Si", 0.3333, 0.6667, 0.3728], ["Si", 0.3333, 0.1667, 0.3728], ["Si", 0.5, 0.5, 0.3728], ["Si", 0.6667, 0.8333, 0.3728], ["Si", 0.5, 1.0, 0.3728], ["Si", 0.6667, 0.3333, 0.3728], ["Si", 0.8333, 0.6667, 0.3728], ["Si", 0.8333, 0.1667, 0.3728], ["C", 0.1667, 0.6667, 0.3592], ["C", 0.3333, 0.0, 0.3592], ["C", 0.1667, 0.1667, 0.3592], ["C", 0.3333, 0.5, 0.3592], ["C", 0.5, 0.8333, 0.3592], ["C", 0.5, 0.3333, 0.3592], ["C", 0.6667, 0.6667, 0.3592], ["C", 0.8333, 0.0, 0.3592], ["C", 0.6667, 0.1667, 0.3592], ["C", 0.8333, 0.5, 0.3592], ["C", 0.0, 0.8333, 0.3592], ["C", 0.0, 0.3333, 0.3592], ["H", 0.1667, 0.6667, 0.3362], ["H", 0.3333, 0.0, 0.3362], ["H", 0.1667, 0.1667, 0.3362], ["H", 0.3333, 0.5, 0.3362], ["H", 0.5, 0.8333, 0.3362], ["H", 0.5, 0.3333, 0.3362], ["H", 0.6667, 0.6667, 0.3362], ["H", 0.8333, 0.0, 0.3362], ["H", 0.6667, 0.1667, 0.3362], ["H", 0.8333, 0.5, 0.3362], ["H", 0.0, 0.8333, 0.3362], ["H", 0.0, 0.3333, 0.3362], ["Si", 0.0049, 0.505, 0.9987], ["Si", 0.168, 0.8389, 0.0006], ["Si", 0.0044, 0.0001, 0.0001], ["Si", 0.1643, 0.3317, 0.0015], ["Si", 0.3391, 0.6649, 0.0002], ["Si", 0.3273, 0.1628, 0.001], ["Si", 0.4969, 0.4994, 0.0016], ["Si", 0.6697, 0.8322, 0.0], ["Si", 0.4968, 0.9954, 0.9994], ["Si", 0.6658, 0.3347, 0.9983], ["Si", 0.8313, 0.6713, 0.9999], ["Si", 0.8352, 0.1677, 0.9997], ["C", 0.1723, 0.6709, 0.0122], ["C", 0.3353, 0.0017, 0.0145], ["C", 0.1651, 0.1667, 0.0148], ["C", 0.3312, 0.4977, 0.015], ["C", 0.5034, 0.8328, 0.0134], ["C", 0.4982, 0.3317, 0.0127], ["C", 0.6643, 0.6651, 0.0143], ["C", 0.8359, 0.0005, 0.0127], ["C", 0.6663, 0.1668, 0.0118], ["C", 0.834, 0.5023, 0.0115], ["C", 0.9986, 0.8324, 0.0144], ["C", 0.999, 0.3354, 0.0134], ["Si", 0.1678, 0.6675, 0.0536], ["Si", 0.3339, 0.0003, 0.0545], ["Si", 0.1662, 0.1664, 0.0547], ["Si", 0.3328, 0.4996, 0.0549], ["Si", 0.5006, 0.8332, 0.054], ["Si", 0.4997, 0.3327, 0.054], ["Si", 0.6663, 0.6666, 0.0545], ["Si", 0.834, 0.0001, 0.0538], ["Si", 0.6664, 0.1668, 0.0534], ["Si", 0.8335, 0.5004, 0.0533], ["Si", 0.9996, 0.833, 0.0544], ["Si", 0.9996, 0.3338, 0.0541], ["C", 0.1667, 0.5, 0.0676], ["C", 0.3333, 0.8333, 0.0676], ["C", 0.1667, 1.0, 0.0676], ["C", 0.3333, 0.3333, 0.0676], ["C", 0.5, 0.6667, 0.0676], ["C", 0.5, 0.1667, 0.0676], ["C", 0.6667, 0.5, 0.0676], ["C", 0.8333, 0.8333, 0.0676], ["C", 0.6667, 1.0, 0.0676], ["C", 0.8333, 0.3333, 0.0676], ["C", 0.0, 0.6667, 0.0676], ["C", 0.0, 0.1667, 0.0676], ["Si", 0.1667, 0.5, 0.1083], ["Si", 0.3333, 0.8333, 0.1083], ["Si", 0.1667, 1.0, 0.1083], ["Si", 0.3333, 0.3333, 0.1083], ["Si", 0.5, 0.6667, 0.1083], ["Si", 0.5, 0.1667, 0.1083], ["Si", 0.6667, 0.5, 0.1083], ["Si", 0.8333, 0.8333, 0.1083], ["Si", 0.6667, 1.0, 0.1083], ["Si", 0.8333, 0.3333, 0.1083], ["Si", 0.0, 0.6667, 0.1083], ["Si", 0.0, 0.1667, 0.1083], ["C", 0.1667, 0.6667, 0.1219], ["C", 0.3333, 0.0, 0.1219], ["C", 0.1667, 0.1667, 0.1219], ["C", 0.3333, 0.5, 0.1219], ["C", 0.5, 0.8333, 0.1219], ["C", 0.5, 0.3333, 0.1219], ["C", 0.6667, 0.6667, 0.1219], ["C", 0.8333, 0.0, 0.1219], ["C", 0.6667, 0.1667, 0.1219], ["C", 0.8333, 0.5, 0.1219], ["C", 0.0, 0.8333, 0.1219], ["C", 0.0, 0.3333, 0.1219], ["Si", 0.1667, 0.6667, 0.1625], ["Si", 0.3333, 0.0, 0.1625], ["Si", 0.1667, 0.1667, 0.1625], ["Si", 0.3333, 0.5, 0.1625], ["Si", 0.5, 0.8333, 0.1625], ["Si", 0.5, 0.3333, 0.1625], ["Si", 0.6667, 0.6667, 0.1625], ["Si", 0.8333, 0.0, 0.1625], ["Si", 0.6667, 0.1667, 0.1625], ["Si", 0.8333, 0.5, 0.1625], ["Si", 0.0, 0.8333, 0.1625], ["Si", 0.0, 0.3333, 0.1625], ["C", 1.0, 0.5, 0.1759], ["C", 0.1667, 0.8333, 0.1759], ["C", 0.0, 0.0, 0.1759], ["C", 0.1667, 0.3333, 0.1759], ["C", 0.3333, 0.6667, 0.1759], ["C", 0.3333, 0.1667, 0.1759], ["C", 0.5, 0.5, 0.1759], ["C", 0.6667, 0.8333, 0.1759], ["C", 0.5, 1.0, 0.1759], ["C", 0.6667, 0.3333, 0.1759], ["C", 0.8333, 0.6667, 0.1759], ["C", 0.8333, 0.1667, 0.1759], ["Si", 1.0, 0.5, 0.2166], ["Si", 0.1667, 0.8333, 0.2166], ["Si", 0.0, 0.0, 0.2166], ["Si", 0.1667, 0.3333, 0.2166], ["Si", 0.3333, 0.6667, 0.2166], ["Si", 0.3333, 0.1667, 0.2166], ["Si", 0.5, 0.5, 0.2166], ["Si", 0.6667, 0.8333, 0.2166], ["Si", 0.5, 1.0, 0.2166], ["Si", 0.6667, 0.3333, 0.2166], ["Si", 0.8333, 0.6667, 0.2166], ["Si", 0.8333, 0.1667, 0.2166], ["C", 0.1667, 0.6667, 0.2302], ["C", 0.3333, 0.0, 0.2302], ["C", 0.1667, 0.1667, 0.2302], ["C", 0.3333, 0.5, 0.2302], ["C", 0.5, 0.8333, 0.2302], ["C", 0.5, 0.3333, 0.2302], ["C", 0.6667, 0.6667, 0.2302], ["C", 0.8333, 0.0, 0.2302], ["C", 0.6667, 0.1667, 0.2302], ["C", 0.8333, 0.5, 0.2302], ["C", 0.0, 0.8333, 0.2302], ["C", 0.0, 0.3333, 0.2302], ["H", 0.1667, 0.6667, 0.2532], ["H", 0.3333, 0.0, 0.2532], ["H", 0.1667, 0.1667, 0.2532], ["H", 0.3333, 0.5, 0.2532], ["H", 0.5, 0.8333, 0.2532], ["H", 0.5, 0.3333, 0.2532], ["H", 0.6667, 0.6667, 0.2532], ["H", 0.8333, 0.0, 0.2532], ["H", 0.6667, 0.1667, 0.2532], ["H", 0.8333, 0.5, 0.2532], ["H", 0.0, 0.8333, 0.2532], ["H", 0.0, 0.3333, 0.2532], ["Mg", 0.4553, 0.2646, 0.939], ["O", 0.4369, 0.7498, 0.6843], ["O", 0.0211, 0.226, 0.7093], ["O", 0.4892, 0.6973, 0.7323], ["B", 0.4747, 0.9454, 0.7978], ["O", 0.5202, 0.0461, 0.6235], ["B", 0.4866, 0.6875, 0.7046], ["O", 0.3365, 0.1835, 0.6258], ["O", 0.0904, 0.2619, 0.918], ["O", 0.439, 0.233, 0.7461], ["B", 0.9392, 0.0815, 0.7075], ["Mg", 0.4877, 0.6819, 0.647], ["Mg", 0.3555, 0.3335, 0.6515], ["O", 0.8401, 0.6943, 0.6237], ["Mg", 0.0461, 0.6975, 0.7815], ["O", 0.0245, 0.5191, 0.9644], ["O", 0.3347, 0.6719, 0.6243], ["O", 0.8457, 0.3973, 0.9296], ["Mg", 0.9703, 0.7902, 0.9089], ["B", 0.2257, 0.8924, 0.6559], ["O", 0.786, 0.7937, 0.9214], ["O", 0.2276, 0.0289, 0.7407], ["O", 0.8121, 0.1293, 0.6231], ["O", 0.6565, 0.3107, 0.6228], ["O", 0.1697, 0.8748, 0.9668], ["O", 0.3139, 0.4659, 0.9293], ["Mg", 0.4466, 0.0375, 0.7357], ["O", 0.4942, 0.8906, 0.9168], ["B", 0.5102, 0.0103, 0.9362], ["O", 0.6172, 0.3761, 0.9148], ["B", 0.4095, 0.8687, 0.6902], ["O", 0.0318, 1.0, 0.9653], ["B", 0.6858, 0.0099, 0.6943], ["O", 0.9488, 0.3432, 0.8334], ["O", 0.5139, 0.3955, 0.7866], ["B", 0.2797, 0.965, 0.9159], ["O", 0.7909, 0.0246, 0.713], ["O", 0.9005, 0.8248, 0.6663], ["O", 0.8323, 0.5945, 0.7779], ["O", 0.8373, 0.0932, 0.9153], ["O", 0.4783, 0.4985, 0.9658], ["B", 0.9663, 0.1997, 0.9031], ["O", 0.8501, 0.1653, 0.9647], ["O", 0.1534, 0.9342, 0.6757], ["O", 0.4135, 0.0638, 0.9261], ["O", 0.073, 0.7571, 0.822], ["O", 0.5919, 0.6524, 0.7868], ["B", 0.0217, 0.9229, 0.6812], ["O", 0.0992, 0.3504, 0.7744], ["B", 0.2902, 0.1681, 0.7501], ["B", 0.0999, 0.9032, 0.7482], ["B", 0.7677, 0.8655, 0.8399], ["O", 0.4363, 0.8036, 0.8013], ["O", 0.3199, 0.8462, 0.7167], ["B", 0.6616, 0.1421, 0.8301], ["O", 0.4657, 0.0118, 0.7751], ["O", 0.0113, 0.4848, 0.6237], ["B", 0.87, 0.3381, 0.8096], ["O", 0.6545, 0.1258, 0.9337], ["B", 0.7999, 0.4882, 0.7592], ["O", 0.9391, 0.4274, 0.7872], ["B", 0.1625, 0.3288, 0.7014], ["B", 0.2263, 0.3532, 0.7714], ["B", 0.3875, 0.5423, 0.9536], ["B", 0.4958, 0.5145, 0.7843], ["B", 0.7084, 0.3731, 0.9332], ["O", 0.005, 0.6501, 0.9244], ["O", 0.1699, 0.6065, 0.7719], ["B", 0.3797, 0.8259, 0.8966], ["O", 0.2965, 0.1442, 0.9658], ["B", 0.7307, 0.001, 0.6374], ["O", 0.8392, 0.8762, 0.818], ["B", 0.7654, 0.7697, 0.9501], ["B", 0.1412, 0.5268, 0.6927], ["B", 0.0785, 0.4667, 0.7773], ["B", 0.1831, 0.3511, 0.938], ["B", 0.787, 0.4879, 0.7113], ["O", 0.6761, 0.3518, 0.7589], ["O", 0.7524, 0.3803, 0.6914], ["O", 0.9787, 0.8115, 0.8671], ["O", 0.3502, 0.4796, 0.779], ["Mg", 0.6739, 0.8804, 0.9039], ["O", 0.5402, 0.6124, 0.6869], ["O", 0.5539, 0.9937, 0.7029], ["O", 0.2551, 0.3066, 0.687], ["O", 0.7087, 0.9976, 0.6658], ["Mg", 0.8045, 0.7601, 0.7826], ["O", 0.6667, 0.8622, 0.6243], ["B", 0.1744, 0.7519, 0.7172], ["O", 0.1736, 0.8516, 0.6277], ["O", 0.724, 0.2431, 0.8088], ["Mg", 0.484, 0.8165, 0.8417], ["O", 0.0908, 0.7768, 0.7366], ["O", 0.267, 0.8572, 0.8985], ["O", 0.1617, 0.9813, 0.9236], ["O", 0.6826, 0.8569, 0.8601], ["O", 0.3451, 0.8918, 0.6657], ["O", 0.8173, 0.6917, 0.965], ["O", 0.6868, 0.8242, 0.9646], ["O", 0.5613, 0.1914, 0.6653], ["B", 0.6044, 0.5315, 0.6916], ["Mg", 0.3881, 0.6799, 0.7674], ["B", 0.9618, 0.5311, 0.9385], ["O", 0.1587, 0.3268, 0.9666], ["B", 0.7803, 0.1337, 0.9392], ["O", 0.2197, 0.2295, 0.7619], ["O", 0.7348, 0.1555, 0.8554], ["O", 0.5533, 0.4048, 0.6757], ["O", 0.5335, 0.0173, 0.8259], ["O", 0.4857, 0.5113, 0.6261], ["B", 0.0275, 0.7853, 0.8446], ["B", 0.1577, 0.9943, 0.9555], ["B", 0.572, 0.179, 0.6363], ["O", 0.7142, 0.5667, 0.7107], ["O", 0.4775, 0.9636, 0.9656], ["O", 0.0076, 0.8859, 0.7686], ["O", 0.9714, 0.2423, 0.8755], ["O", 0.0026, 0.9973, 0.7031], ["O", 0.3589, 0.6422, 0.9655], ["O", 0.1929, 0.4685, 0.7122], ["B", 0.8826, 0.2477, 0.8555], ["O", 0.9702, 0.9602, 0.6237], ["O", 0.3898, 0.7461, 0.8762], ["B", 0.9062, 0.8258, 0.6371], ["O", 0.8765, 0.5079, 0.7335], ["B", 0.0969, 0.4424, 0.6379], ["O", 0.1145, 0.6373, 0.6989], ["B", 0.5441, 0.3291, 0.7652], ["B", 0.6259, 0.3269, 0.6766], ["O", 0.1532, 0.3602, 0.6251], ["O", 0.1098, 0.4608, 0.6665], ["O", 0.6463, 0.3375, 0.9634]]}, "structure_after_r2scan": {"lattice_angstrom": [[9.228, 5.328, 0.0], [-9.228, 5.328, 0.0], [0.0, 0.0, 46.495]], "sites_fractional": [["Si", 0.001, 0.4978, 0.5889], ["Si", 0.1712, 0.8358, 0.5917], ["Si", 0.9974, 0.9945, 0.5886], ["Si", 0.1633, 0.3358, 0.5887], ["Si", 0.3324, 0.6664, 0.5903], ["Si", 0.3332, 0.1691, 0.5913], ["Si", 0.4958, 0.4993, 0.5909], ["Si", 0.6659, 0.8378, 0.5878], ["Si", 0.5016, 0.0068, 0.5882], ["Si", 0.6646, 0.3309, 0.588], ["Si", 0.8342, 0.6706, 0.5887], ["Si", 0.8302, 0.1611, 0.5875], ["C", 0.166, 0.6679, 0.5768], ["C", 0.3324, 0.0018, 0.5766], ["C", 0.1639, 0.1665, 0.5774], ["C", 0.3317, 0.4996, 0.5756], ["C", 0.4989, 0.8366, 0.5761], ["C", 0.4995, 0.3352, 0.5762], ["C", 0.6643, 0.6679, 0.5768], ["C", 0.834, 0.9981, 0.5745], ["C", 0.6684, 0.1679, 0.5741], ["C", 0.8332, 0.5011, 0.5773], ["C", 0.004, 0.8327, 0.5756], ["C", 0.9957, 0.3301, 0.575], ["Si", 0.1667, 0.6674, 0.5359], ["Si", 0.3326, 1.0, 0.5358], ["Si", 0.1664, 0.1666, 0.5359], ["Si", 0.3331, 0.4997, 0.5355], ["Si", 0.4994, 0.8338, 0.5354], ["Si", 0.4993, 0.3336, 0.5357], ["Si", 0.6656, 0.6665, 0.5356], ["Si", 0.8335, 0.9995, 0.5346], ["Si", 0.6669, 0.1667, 0.5345], ["Si", 0.8335, 0.5003, 0.5356], ["Si", 0.0016, 0.8332, 0.5353], ["Si", 0.9991, 0.3325, 0.5349], ["C", 0.1667, 0.5, 0.5218], ["C", 0.3333, 0.8333, 0.5218], ["C", 0.1667, 1.0, 0.5218], ["C", 0.3333, 0.3333, 0.5218], ["C", 0.5, 0.6667, 0.5218], ["C", 0.5, 0.1667, 0.5218], ["C", 0.6667, 0.5, 0.5218], ["C", 0.8333, 0.8333, 0.5218], ["C", 0.6667, 1.0, 0.5218], ["C", 0.8333, 0.3333, 0.5218], ["C", 0.0, 0.6667, 0.5218], ["C", 0.0, 0.1667, 0.5218], ["Si", 0.1667, 0.5, 0.4811], ["Si", 0.3333, 0.8333, 0.4811], ["Si", 0.1667, 1.0, 0.4811], ["Si", 0.3333, 0.3333, 0.4811], ["Si", 0.5, 0.6667, 0.4811], ["Si", 0.5, 0.1667, 0.4811], ["Si", 0.6667, 0.5, 0.4811], ["Si", 0.8333, 0.8333, 0.4811], ["Si", 0.6667, 1.0, 0.4811], ["Si", 0.8333, 0.3333, 0.4811], ["Si", 0.0, 0.6667, 0.4811], ["Si", 0.0, 0.1667, 0.4811], ["C", 0.1667, 0.6667, 0.4675], ["C", 0.3333, 0.0, 0.4675], ["C", 0.1667, 0.1667, 0.4675], ["C", 0.3333, 0.5, 0.4675], ["C", 0.5, 0.8333, 0.4675], ["C", 0.5, 0.3333, 0.4675], ["C", 0.6667, 0.6667, 0.4675], ["C", 0.8333, 0.0, 0.4675], ["C", 0.6667, 0.1667, 0.4675], ["C", 0.8333, 0.5, 0.4675], ["C", 0.0, 0.8333, 0.4675], ["C", 0.0, 0.3333, 0.4675], ["Si", 0.1667, 0.6667, 0.4269], ["Si", 0.3333, 0.0, 0.4269], ["Si", 0.1667, 0.1667, 0.4269], ["Si", 0.3333, 0.5, 0.4269], ["Si", 0.5, 0.8333, 0.4269], ["Si", 0.5, 0.3333, 0.4269], ["Si", 0.6667, 0.6667, 0.4269], ["Si", 0.8333, 0.0, 0.4269], ["Si", 0.6667, 0.1667, 0.4269], ["Si", 0.8333, 0.5, 0.4269], ["Si", 0.0, 0.8333, 0.4269], ["Si", 0.0, 0.3333, 0.4269], ["C", 1.0, 0.5, 0.4135], ["C", 0.1667, 0.8333, 0.4135], ["C", 0.0, 0.0, 0.4135], ["C", 0.1667, 0.3333, 0.4135], ["C", 0.3333, 0.6667, 0.4135], ["C", 0.3333, 0.1667, 0.4135], ["C", 0.5, 0.5, 0.4135], ["C", 0.6667, 0.8333, 0.4135], ["C", 0.5, 1.0, 0.4135], ["C", 0.6667, 0.3333, 0.4135], ["C", 0.8333, 0.6667, 0.4135], ["C", 0.8333, 0.1667, 0.4135], ["Si", 1.0, 0.5, 0.3728], ["Si", 0.1667, 0.8333, 0.3728], ["Si", 0.0, 0.0, 0.3728], ["Si", 0.1667, 0.3333, 0.3728], ["Si", 0.3333, 0.6667, 0.3728], ["Si", 0.3333, 0.1667, 0.3728], ["Si", 0.5, 0.5, 0.3728], ["Si", 0.6667, 0.8333, 0.3728], ["Si", 0.5, 1.0, 0.3728], ["Si", 0.6667, 0.3333, 0.3728], ["Si", 0.8333, 0.6667, 0.3728], ["Si", 0.8333, 0.1667, 0.3728], ["C", 0.1667, 0.6667, 0.3592], ["C", 0.3333, 0.0, 0.3592], ["C", 0.1667, 0.1667, 0.3592], ["C", 0.3333, 0.5, 0.3592], ["C", 0.5, 0.8333, 0.3592], ["C", 0.5, 0.3333, 0.3592], ["C", 0.6667, 0.6667, 0.3592], ["C", 0.8333, 0.0, 0.3592], ["C", 0.6667, 0.1667, 0.3592], ["C", 0.8333, 0.5, 0.3592], ["C", 0.0, 0.8333, 0.3592], ["C", 0.0, 0.3333, 0.3592], ["H", 0.1667, 0.6667, 0.3362], ["H", 0.3333, 0.0, 0.3362], ["H", 0.1667, 0.1667, 0.3362], ["H", 0.3333, 0.5, 0.3362], ["H", 0.5, 0.8333, 0.3362], ["H", 0.5, 0.3333, 0.3362], ["H", 0.6667, 0.6667, 0.3362], ["H", 0.8333, 0.0, 0.3362], ["H", 0.6667, 0.1667, 0.3362], ["H", 0.8333, 0.5, 0.3362], ["H", 0.0, 0.8333, 0.3362], ["H", 0.0, 0.3333, 0.3362], ["Si", 0.0045, 0.5036, 0.9989], ["Si", 0.1684, 0.8381, 0.0007], ["Si", 0.0046, 0.9999, 0.0001], ["Si", 0.1643, 0.331, 0.0013], ["Si", 0.3389, 0.6649, 0.0003], ["Si", 0.3277, 0.1624, 0.0013], ["Si", 0.4976, 0.4993, 0.0017], ["Si", 0.6696, 0.8316, 0.0002], ["Si", 0.4979, 0.9959, 0.9994], ["Si", 0.6662, 0.3339, 0.9986], ["Si", 0.832, 0.6702, 0.0005], ["Si", 0.8353, 0.1671, 0.9997], ["C", 0.1718, 0.67, 0.0122], ["C", 0.3359, 0.0011, 0.0145], ["C", 0.1656, 0.1668, 0.0147], ["C", 0.3311, 0.497, 0.0148], ["C", 0.5033, 0.8327, 0.0133], ["C", 0.4987, 0.3316, 0.0127], ["C", 0.6646, 0.6647, 0.0144], ["C", 0.8359, 0.0003, 0.0126], ["C", 0.6668, 0.1666, 0.0119], ["C", 0.8343, 0.5016, 0.0117], ["C", 0.9991, 0.8321, 0.0145], ["C", 0.9993, 0.3347, 0.0133], ["Si", 0.1679, 0.6675, 0.0536], ["Si", 0.334, 0.0002, 0.0544], ["Si", 0.1661, 0.1664, 0.0547], ["Si", 0.3327, 0.4993, 0.0547], ["Si", 0.5006, 0.833, 0.054], ["Si", 0.4995, 0.3326, 0.054], ["Si", 0.6662, 0.6664, 0.0546], ["Si", 0.834, 1.0, 0.0538], ["Si", 0.6665, 0.1666, 0.0534], ["Si", 0.8336, 0.5002, 0.0534], ["Si", 0.9996, 0.833, 0.0544], ["Si", 0.9996, 0.3336, 0.054], ["C", 0.1667, 0.5, 0.0676], ["C", 0.3333, 0.8333, 0.0676], ["C", 0.1667, 1.0, 0.0676], ["C", 0.3333, 0.3333, 0.0676], ["C", 0.5, 0.6667, 0.0676], ["C", 0.5, 0.1667, 0.0676], ["C", 0.6667, 0.5, 0.0676], ["C", 0.8333, 0.8333, 0.0676], ["C", 0.6667, 1.0, 0.0676], ["C", 0.8333, 0.3333, 0.0676], ["C", 0.0, 0.6667, 0.0676], ["C", 0.0, 0.1667, 0.0676], ["Si", 0.1667, 0.5, 0.1083], ["Si", 0.3333, 0.8333, 0.1083], ["Si", 0.1667, 1.0, 0.1083], ["Si", 0.3333, 0.3333, 0.1083], ["Si", 0.5, 0.6667, 0.1083], ["Si", 0.5, 0.1667, 0.1083], ["Si", 0.6667, 0.5, 0.1083], ["Si", 0.8333, 0.8333, 0.1083], ["Si", 0.6667, 1.0, 0.1083], ["Si", 0.8333, 0.3333, 0.1083], ["Si", 0.0, 0.6667, 0.1083], ["Si", 0.0, 0.1667, 0.1083], ["C", 0.1667, 0.6667, 0.1219], ["C", 0.3333, 0.0, 0.1219], ["C", 0.1667, 0.1667, 0.1219], ["C", 0.3333, 0.5, 0.1219], ["C", 0.5, 0.8333, 0.1219], ["C", 0.5, 0.3333, 0.1219], ["C", 0.6667, 0.6667, 0.1219], ["C", 0.8333, 0.0, 0.1219], ["C", 0.6667, 0.1667, 0.1219], ["C", 0.8333, 0.5, 0.1219], ["C", 0.0, 0.8333, 0.1219], ["C", 0.0, 0.3333, 0.1219], ["Si", 0.1667, 0.6667, 0.1625], ["Si", 0.3333, 0.0, 0.1625], ["Si", 0.1667, 0.1667, 0.1625], ["Si", 0.3333, 0.5, 0.1625], ["Si", 0.5, 0.8333, 0.1625], ["Si", 0.5, 0.3333, 0.1625], ["Si", 0.6667, 0.6667, 0.1625], ["Si", 0.8333, 0.0, 0.1625], ["Si", 0.6667, 0.1667, 0.1625], ["Si", 0.8333, 0.5, 0.1625], ["Si", 0.0, 0.8333, 0.1625], ["Si", 0.0, 0.3333, 0.1625], ["C", 1.0, 0.5, 0.1759], ["C", 0.1667, 0.8333, 0.1759], ["C", 0.0, 0.0, 0.1759], ["C", 0.1667, 0.3333, 0.1759], ["C", 0.3333, 0.6667, 0.1759], ["C", 0.3333, 0.1667, 0.1759], ["C", 0.5, 0.5, 0.1759], ["C", 0.6667, 0.8333, 0.1759], ["C", 0.5, 1.0, 0.1759], ["C", 0.6667, 0.3333, 0.1759], ["C", 0.8333, 0.6667, 0.1759], ["C", 0.8333, 0.1667, 0.1759], ["Si", 1.0, 0.5, 0.2166], ["Si", 0.1667, 0.8333, 0.2166], ["Si", 0.0, 0.0, 0.2166], ["Si", 0.1667, 0.3333, 0.2166], ["Si", 0.3333, 0.6667, 0.2166], ["Si", 0.3333, 0.1667, 0.2166], ["Si", 0.5, 0.5, 0.2166], ["Si", 0.6667, 0.8333, 0.2166], ["Si", 0.5, 1.0, 0.2166], ["Si", 0.6667, 0.3333, 0.2166], ["Si", 0.8333, 0.6667, 0.2166], ["Si", 0.8333, 0.1667, 0.2166], ["C", 0.1667, 0.6667, 0.2302], ["C", 0.3333, 0.0, 0.2302], ["C", 0.1667, 0.1667, 0.2302], ["C", 0.3333, 0.5, 0.2302], ["C", 0.5, 0.8333, 0.2302], ["C", 0.5, 0.3333, 0.2302], ["C", 0.6667, 0.6667, 0.2302], ["C", 0.8333, 0.0, 0.2302], ["C", 0.6667, 0.1667, 0.2302], ["C", 0.8333, 0.5, 0.2302], ["C", 0.0, 0.8333, 0.2302], ["C", 0.0, 0.3333, 0.2302], ["H", 0.1667, 0.6667, 0.2532], ["H", 0.3333, 0.0, 0.2532], ["H", 0.1667, 0.1667, 0.2532], ["H", 0.3333, 0.5, 0.2532], ["H", 0.5, 0.8333, 0.2532], ["H", 0.5, 0.3333, 0.2532], ["H", 0.6667, 0.6667, 0.2532], ["H", 0.8333, 0.0, 0.2532], ["H", 0.6667, 0.1667, 0.2532], ["H", 0.8333, 0.5, 0.2532], ["H", 0.0, 0.8333, 0.2532], ["H", 0.0, 0.3333, 0.2532], ["Mg", 0.4562, 0.267, 0.9397], ["O", 0.4442, 0.7364, 0.6833], ["O", 0.0214, 0.2048, 0.708], ["O", 0.4886, 0.6815, 0.7316], ["B", 0.467, 0.8595, 0.8009], ["O", 0.5206, 0.0407, 0.6232], ["B", 0.4931, 0.6744, 0.7039], ["O", 0.3389, 0.1763, 0.6256], ["O", 0.0872, 0.2783, 0.9168], ["O", 0.4524, 0.1874, 0.754], ["B", 0.9418, 0.0597, 0.708], ["Mg", 0.4938, 0.6755, 0.6456], ["Mg", 0.3643, 0.327, 0.6512], ["O", 0.8423, 0.6946, 0.6239], ["Mg", 0.0652, 0.688, 0.7887], ["O", 0.0232, 0.515, 0.9645], ["O", 0.3371, 0.6651, 0.6243], ["O", 0.8448, 0.3946, 0.9297], ["Mg", 0.972, 0.7881, 0.9117], ["B", 0.23, 0.8811, 0.6555], ["O", 0.789, 0.7912, 0.9223], ["O", 0.2392, 0.9976, 0.7435], ["O", 0.8131, 0.1286, 0.6228], ["O", 0.655, 0.3056, 0.623], ["O", 0.1706, 0.8737, 0.9667], ["O", 0.3142, 0.4668, 0.9295], ["Mg", 0.4518, 0.9941, 0.7388], ["O", 0.4977, 0.8909, 0.917], ["B", 0.5146, 0.0127, 0.936], ["O", 0.6175, 0.3775, 0.9152], ["B", 0.4106, 0.8508, 0.6896], ["O", 0.0325, 0.9989, 0.9652], ["B", 0.6896, 0.9954, 0.6944], ["O", 0.9677, 0.2534, 0.8281], ["O", 0.5133, 0.3747, 0.7887], ["B", 0.2829, 0.9657, 0.9163], ["O", 0.7925, 0.9993, 0.7127], ["O", 0.9064, 0.8262, 0.6663], ["O", 0.8537, 0.5664, 0.7857], ["O", 0.8393, 0.0889, 0.9154], ["O", 0.4791, 0.4979, 0.9657], ["B", 0.9721, 0.1777, 0.9027], ["O", 0.8499, 0.1655, 0.9645], ["O", 0.1572, 0.9184, 0.6762], ["O", 0.4173, 0.0663, 0.9258], ["O", 0.0967, 0.7566, 0.8281], ["O", 0.6108, 0.6322, 0.7836], ["B", 0.0273, 0.9093, 0.6824], ["O", 0.1137, 0.3302, 0.7701], ["B", 0.3036, 0.1362, 0.7532], ["B", 0.1036, 0.8728, 0.7477], ["B", 0.7629, 0.8121, 0.8439], ["O", 0.4144, 0.7178, 0.8075], ["O", 0.3156, 0.8191, 0.7155], ["B", 0.6768, 0.0664, 0.8278], ["O", 0.4503, 0.902, 0.7749], ["O", 0.0121, 0.4792, 0.6237], ["B", 0.883, 0.2624, 0.8067], ["O", 0.6584, 0.1276, 0.9324], ["B", 0.8114, 0.4609, 0.7661], ["O", 0.9402, 0.3741, 0.7879], ["B", 0.1629, 0.3112, 0.7006], ["B", 0.242, 0.3355, 0.7682], ["B", 0.3887, 0.5427, 0.9538], ["B", 0.5058, 0.4987, 0.7822], ["B", 0.7082, 0.3722, 0.9335], ["O", 0.0098, 0.6448, 0.9237], ["O", 0.1586, 0.5796, 0.7721], ["B", 0.377, 0.8174, 0.8985], ["O", 0.2973, 0.1428, 0.9659], ["B", 0.7344, 0.0009, 0.6373], ["O", 0.8343, 0.8342, 0.8215], ["B", 0.7665, 0.7672, 0.9509], ["B", 0.1327, 0.5021, 0.6913], ["B", 0.0793, 0.436, 0.776], ["B", 0.1816, 0.355, 0.9379], ["B", 0.778, 0.4617, 0.7166], ["O", 0.6873, 0.324, 0.7679], ["O", 0.7409, 0.3506, 0.6974], ["O", 0.9804, 0.8087, 0.8699], ["O", 0.3638, 0.4659, 0.7743], ["Mg", 0.6757, 0.8738, 0.905], ["O", 0.5519, 0.6023, 0.6873], ["O", 0.5556, 0.9745, 0.7035], ["O", 0.261, 0.2951, 0.6868], ["O", 0.7187, 0.0022, 0.6659], ["Mg", 0.819, 0.7311, 0.7849], ["O", 0.6689, 0.8613, 0.6244], ["B", 0.1678, 0.7322, 0.7133], ["O", 0.1775, 0.8461, 0.6275], ["O", 0.7382, 0.1602, 0.8055], ["Mg", 0.4734, 0.7448, 0.8468], ["O", 0.0771, 0.7592, 0.7296], ["O", 0.2693, 0.8557, 0.8994], ["O", 0.1646, 0.9819, 0.9238], ["O", 0.6708, 0.7921, 0.8637], ["O", 0.3492, 0.8787, 0.6652], ["O", 0.8189, 0.6891, 0.9654], ["O", 0.687, 0.8217, 0.9647], ["O", 0.5674, 0.1805, 0.6655], ["B", 0.6093, 0.517, 0.6936], ["Mg", 0.3774, 0.6638, 0.7649], ["B", 0.9632, 0.5267, 0.9384], ["O", 0.1573, 0.3234, 0.9662], ["B", 0.7837, 0.1359, 0.9389], ["O", 0.2369, 0.2096, 0.7603], ["O", 0.7538, 0.0827, 0.8527], ["O", 0.562, 0.3942, 0.6766], ["O", 0.5419, 0.9477, 0.8258], ["O", 0.4876, 0.5041, 0.626], ["B", 0.0407, 0.7825, 0.8493], ["B", 0.1602, 0.9949, 0.9559], ["B", 0.574, 0.173, 0.6362], ["O", 0.7086, 0.5432, 0.7148], ["O", 0.4834, 0.9681, 0.9654], ["O", 0.0251, 0.8489, 0.7714], ["O", 0.9869, 0.1683, 0.8735], ["O", 0.0098, 0.9774, 0.7061], ["O", 0.3604, 0.6427, 0.9655], ["O", 0.1884, 0.4498, 0.7112], ["B", 0.9035, 0.1688, 0.8517], ["O", 0.9729, 0.9602, 0.6237], ["O", 0.377, 0.7225, 0.8805], ["B", 0.9099, 0.8265, 0.637], ["O", 0.8698, 0.483, 0.7385], ["B", 0.0891, 0.4251, 0.6373], ["O", 0.109, 0.6151, 0.696], ["B", 0.5535, 0.3006, 0.7712], ["B", 0.627, 0.3094, 0.679], ["O", 0.1505, 0.3507, 0.6241], ["O", 0.0937, 0.4274, 0.6662], ["O", 0.6463, 0.3354, 0.9635]]}, "definitions": "The barrier for holes is the channel's valence edge less the insulator's, and that for electrons is the insulator's conduction edge less the channel's. By our own rule, the glass's valence edge passes over one filled level for every 20 anions, which in oxides usually puts it 0.2 to 0.7 eV under the highest, and with nitrogen can put it further. Its conduction edge passes over up to as many empty levels that are spread over fewer than ten atoms.", "notes_on_the_results": {"known_limit": "Against 12 measured cases on GaN and SiC, ten of this method's conduction edges were within about 0.8 eV, as often high as low. MgO's was about 3 eV too low, and that of an oxide of Al and Ti 1.5 eV too high. So a change in the barrier for electrons between insulators was no better than predicting none. "}, "run_times": ["r²SCAN and HSE06 on the channel's crystal (8 atoms): 8 s on 16 vCPUs (Intel Xeon).", "melt, quench and vibrations of the glass with PET-MAD, 6 runs (132 atoms): 3,527 to 3,620 s each on 4 vCPUs (AMD EPYC).", "r²SCAN relaxation of the glass in the DFT code, 6 runs (132 atoms): 134 to 739 s each on 16 vCPUs (AMD EPYC, Intel Xeon).", "levels of the glass in the DFT code, once with HSE06 and twice with dielectric-dependent PBE0, 6 runs (132 atoms): 233 to 580 s each on 16 vCPUs (AMD EPYC, Intel Xeon).", "melt and quench of the insulator on the channel with PET-MAD, 10 runs (300 atoms): 904 to 1,812 s each on 16 vCPUs (AMD EPYC, Intel Xeon).", "r²SCAN relaxation of the stack in the DFT code, 10 runs (396 atoms): 189 to 757 s each on 16 vCPUs (AMD EPYC, Intel Xeon)."]}